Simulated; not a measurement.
{"formula": "Rb2PtI2Br4", "space_group": "I4/mmm", "property": "band gap", "method": {"name": "HSE06, without phonons or spin–orbit coupling, but for the values that name the coupling", "program": "dft", "known_error": "In our tests on nine compounds of Pd, Pt or Ir without moments, none an oxide, fluoride or chloride, HSE06 missed the measured gap by 0.3 eV on average, either way."}, "notes": ["The change that spin–orbit coupling makes to the gap is from HSE06 made self-consistent with it.", "Coordinates of k are in the reciprocal axes of the conventional cell."], "caution": "The crystal's structure or ground state is in some doubt; see the notes after the results.", "values": {"band_gap_eV": 1.39, "gap_type": "indirect", "valence_top_at": "Γ", "conduction_bottom_at": "zone-boundary point k = (0, 0, 1)", "least_direct_gap_eV": 1.54, "least_direct_gap_at": "zone-boundary point k = (0.5, 0.5, 0)", "band_gap_with_spin_orbit_eV": 1.21, "least_direct_gap_with_spin_orbit_eV": 1.55}, "structure": {"cell": {"a": 7.596, "c": 10.505}, "sites": [["Rb", "4d", 0, 0.5, 0.25], ["Pt", "2a", 0, 0, 0], ["I", "4e", 0, 0, 0.2546], ["Br", "8h", 0.2317, 0.2317, 0]], "relaxed_in": "r²SCAN+rVV10", "starting_structure": "a calculated one, made by putting other elements into a structure from the Materials Project or the Crystallography Open Database and relaxing it with the learned potential PET-OMat"}, "ground_state": {"method": "r²SCAN+rVV10", "program": "dft", "energy_above_hull_meV_per_atom": 9, "band_gap_eV": 0.75, "band_gap_with_spin_orbit_eV": 0.59, "magnetic_order": "none"}, "notes_on_the_results": {"notes": ["The remaining notes are on the crystal's structure and ground state.", "The crystal's relaxation moved far from the starting structure."]}, "run_times": {"this_property": ["HSE06 single point with band energies (9 atoms, 75 k-points, bands at 4 k-points): 30 s on 16 vCPUs (Intel Xeon).", "HSE06 single point (9 atoms, 16 k-points): 11 s on 16 vCPUs (Intel Xeon).", "HSE06+SOC single point (9 atoms, 16 k-points): 56 s on 16 vCPUs (Intel Xeon).", "Together these used 26 vCPU-minutes."]}}